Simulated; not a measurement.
{"material": "A free film of monoclinic (P2₁/c) Hf0.5Zr0.5O2 with (-111) faces, 6 layers of cations thick, at its crystal's own lattice, bare, doped with 1 × (2 Sc for Hf and 1 O vacancy) in the cell", "series": ["A free film of monoclinic (P2₁/c) Hf0.5Zr0.5O2 with (-111) faces, 6 layers of cations thick, at its crystal's own lattice, bare, doped with 1 × (a dopant's neutral group) in the cell. What changes is the dopant.", "A free film of a compound in the phase monoclinic (P2₁/c) with (-111) faces, 6 layers of cations thick, at its crystal's own lattice, bare, doped with 1 × (2 Sc for the host's cation and 1 O vacancy) in the cell. What changes is the compound.", "A free film of Hf0.5Zr0.5O2, 6 layers of cations thick, with 4 in each, at its crystal's own lattice, doped with 1 × (2 Sc for Hf and 1 O vacancy) in the cell. What changes is the phase and its face."], "method": "Plane-wave PAW DFT in VASP 6.6.1, with static nuclei and a 600 eV cutoff, on a neutral periodic film of Zr12Hf10Sc2O47 with 14 Å of vacuum and a dipole correction. It was cut from the crystal's r²SCAN+rVV10 structure (indexed on a cell of 5.107, 5.209 and 5.268 Å at 90.0°, 99.2° and 90.0°), with a face of 6.726 × 7.295 Å at 63.6°. Hf and Zr fill alternate planes, which cross the film. Energies are on a 1×2 k-mesh that is shifted off Γ. Levels are on a 2×2 one with Γ, which can miss a band's edge, and so are HSE06's energies, as differences from r²SCAN+rVV10's. One-shot HSE06 is HSE06's energy and levels on r²SCAN+rVV10's orbitals, without self-consistency. There is no vibrational energy, substrate or electrode. The cell has 24 cation sites, 4 in each layer, so the dopants aren't dilute. At each depth the learned potential PET-MAD, with an electrostatic term of ours, searched their sites and surroundings, from the undoped film's r²SCAN+rVV10 structure. The dopants stay in the named layers of cations, or for an anion beside them, and anything that only balances their charge may lie about a layer further. The middle is only 2 layers under a face's, so it isn't the bulk. It is both central layers, which dopants may share, so the sign of the vacuum's step there can depend on which the search took. A dopant may also take a Zr's place, and that Zr then takes a nearby Hf's in its layer. r²SCAN+rVV10 relaxed the lowest few, with every atom free and steps from PET-MAD, and the other functionals' values are single points on the lowest that keeps the phase, or failing that the lowest. For the solution energy the undoped film takes up 2 cations of bixbyite Sc2O3 and gives off 2 cations of monoclinic HfO2. By our own mark, a doped film keeps its phase if the bonds of the half of its cations that lie furthest from the dopants are, as vectors, within 0.16 Å of the undoped film's on average.", "known_errors": ["r²SCAN+rVV10's segregation energies, against 4 estimated from annealed surfaces (Y in ZrO2 and Al2O3, Ca in MgO and Mg in Al2O3): 143% off on average (our mark is 50%), and 3 are too large in size; 4 of 4 have the right sign. This missed our marks. Their trends across dopants, and the solution energies, are unchecked.", "The crystals' ionisation energies in HSE06, one-shot or self-consistent, against 9 from photoemission on oxides and GaN: 7% off on average (our mark is 10%), and 3 are too large in size; the changes between them are 71% off (mark 50%), and 24 of 27 go the right way. This missed our marks.", "A search with twice the effort, from another seed, found a lower form, by over 0.05 eV a cell, in 3 of 35 of the dopants' depths that keep their phase. The largest gain was 1.05 eV a cell, or 70% of their mean solution energy.", "In PBEsol, Quantum ESPRESSO's energies for each area differ from VASP's by 1.1% on average, in 82 of our bare films.", "On average over the 306 of our bare Hf0.5Zr0.5O2 films that had both, one-shot HSE06 differs from self-consistent HSE06 by 0.2% in the energy for each area, +0.05 eV (+0.6%) in the ionisation energy and +0.13 eV (+2.4%) in the gap.", "A dopant's own empty level may be further off. One-shot gaps are wider than self-consistent ones by 10% in TiO2, 32% in CeO2, and within 5% of them in our other compounds that had both.", "A doped film often has several nearly tied forms, and which is lowest can change the vacuum's step by 1 eV, or as much as its whole size."], "doubts": ["Some of these results are doubtful; see the notes after them."], "thickness_at_the_crystal's_density_nm": 1.89, "segregation_energy_eV_per_Sc": {"about": "The film's energy with the dopants there, over that with them in its middle.", "in the top layer": {"r²SCAN+rVV10": -0.76, "r²SCAN": -0.673, "PBEsol": -0.638, "LDA": -0.726, "one-shot HSE06": -0.616, "methods_agree_on_the_sign": "yes"}, "in the second layer": {"r²SCAN+rVV10": -0.368, "r²SCAN": -0.292, "PBEsol": -0.291, "LDA": -0.402, "one-shot HSE06": -0.283, "methods_agree_on_the_sign": "yes"}}, "about_the_edges": "Against the vacuum beside each face. The film's own edges are its last filled and first empty levels, wherever in the film they lie.", "the_undoped_film's_own_edges_eV": {"r²SCAN+rVV10": {"top": {"ionisation_energy": 6.82, "electron_affinity": 2.87}, "bottom": {"ionisation_energy": 6.84, "electron_affinity": 2.89}, "gap": 3.95}, "one-shot HSE06": {"top": {"ionisation_energy": 7.57, "electron_affinity": 2.43}, "bottom": {"ionisation_energy": 7.59, "electron_affinity": 2.44}, "gap": 5.15}}, "about_the_sites": "Coordinations are Hoppe's effective ones, with their weighted bond lengths, and charges are Bader's. A vacancy's place is the undoped film's O site that is left over when the others are paired with the doped film's anions. Those often move so that two or more sites share the vacancy, and another of them, a few Å away, could then as well have been given.", "with_the_dopants": {"in the top layer": {"search": "PET-MAD relaxed 803 starts, of which 0 left the phase, and r²SCAN+rVV10 relaxed 3. Of PET-MAD's starts, 7 came from the forms that like dopants or hosts take. The others ended +0.17 and +0.22 eV from this one.", "r²SCAN+rVV10_change_in_the_bonds_far_from_them_A": 0.0, "that_change_in_each_layer_from_the_top_A": [0.37, 0.06, 0.02, 0.01, 0.0, 0.0], "solution_energy_eV_per_Sc": {"r²SCAN+rVV10": 0.033, "r²SCAN": 0.058, "PBEsol": 0.066, "LDA": 0.064, "one-shot HSE06": 0.094, "methods_agree_on_the_sign": "yes"}, "change_from_the_undoped_film_in_the_top's_vacuum_over_the_bottom's_eV": {"r²SCAN+rVV10": -0.82, "r²SCAN": -0.82, "PBEsol": -0.78, "LDA": -0.78}, "the_film's_own_edges_eV": {"r²SCAN+rVV10": {"top": {"ionisation_energy": 6.0, "electron_affinity": 2.06}, "bottom": {"ionisation_energy": 6.84, "electron_affinity": 2.9}, "gap": 3.94}, "one-shot HSE06": {"top": {"ionisation_energy": 6.76, "electron_affinity": 1.61}, "bottom": {"ionisation_energy": 7.59, "electron_affinity": 2.45}, "gap": 5.14}}, "r²SCAN+rVV10_sites": [{"what": "Sc", "depth_under_the_top_layer_A": 0.37, "coordination": 5.9, "bond_A": 2.125, "bader_charge_e": 2.09}, {"what": "Sc", "depth_under_the_top_layer_A": -0.24, "distances_to_those_before_A": [3.26], "coordination": 4.7, "bond_A": 2.09, "bader_charge_e": 2.1}, {"what": "O vacancy", "depth_under_the_top_layer_A": -1.3, "distances_to_those_before_A": [2.28, 2.25]}]}, "in the second layer": {"search": "PET-MAD relaxed 874 starts, of which 0 left the phase, and r²SCAN+rVV10 relaxed 4. Of PET-MAD's starts, 11 came from the forms that like dopants or hosts take. The others ended +0.35, +0.37 and +0.47 eV from this one.", "r²SCAN+rVV10_change_in_the_bonds_far_from_them_A": 0.05, "that_change_in_each_layer_from_the_top_A": [0.82, 0.34, 0.16, 0.08, 0.04, 0.03], "solution_energy_eV_per_Sc": {"r²SCAN+rVV10": 0.426, "r²SCAN": 0.439, "PBEsol": 0.413, "LDA": 0.387, "one-shot HSE06": 0.426, "methods_agree_on_the_sign": "yes"}, "change_from_the_undoped_film_in_the_top's_vacuum_over_the_bottom's_eV": {"r²SCAN+rVV10": -0.66, "r²SCAN": -0.67, "PBEsol": -0.61, "LDA": -0.61}, "the_film's_own_edges_eV": {"r²SCAN+rVV10": {"top": {"ionisation_energy": 6.14, "electron_affinity": 2.26}, "bottom": {"ionisation_energy": 6.82, "electron_affinity": 2.94}, "gap": 3.88}, "one-shot HSE06": {"top": {"ionisation_energy": 6.9, "electron_affinity": 1.76}, "bottom": {"ionisation_energy": 7.57, "electron_affinity": 2.43}, "gap": 5.14}}, "r²SCAN+rVV10_sites": [{"what": "Sc", "depth_under_the_top_layer_A": 2.96, "coordination": 6.6, "bond_A": 2.171, "bader_charge_e": 2.13}, {"what": "Sc", "depth_under_the_top_layer_A": 2.77, "distances_to_those_before_A": [3.39], "coordination": 6.6, "bond_A": 2.171, "bader_charge_e": 2.12}, {"what": "O vacancy", "depth_under_the_top_layer_A": -1.45, "distances_to_those_before_A": [4.5, 5.42]}]}, "in the middle": {"search": "PET-MAD relaxed 908 starts, of which 2 left the phase, and r²SCAN+rVV10 relaxed 3. Of PET-MAD's starts, 9 came from the forms that like dopants or hosts take. The others ended +0.09 and +0.17 eV from this one.", "r²SCAN+rVV10_change_in_the_bonds_far_from_them_A": 0.05, "that_change_in_each_layer_from_the_top_A": [0.06, 0.08, 0.24, 0.28, 0.04, 0.02], "solution_energy_eV_per_Sc": {"r²SCAN+rVV10": 0.794, "r²SCAN": 0.731, "PBEsol": 0.704, "LDA": 0.79, "one-shot HSE06": 0.71, "methods_agree_on_the_sign": "yes"}, "change_from_the_undoped_film_in_the_top's_vacuum_over_the_bottom's_eV": {"r²SCAN+rVV10": 0.17, "r²SCAN": 0.17, "PBEsol": 0.15, "LDA": 0.15}, "the_film's_own_edges_eV": {"r²SCAN+rVV10": {"top": {"ionisation_energy": 6.89, "electron_affinity": 3.29}, "bottom": {"ionisation_energy": 6.74, "electron_affinity": 3.14}, "gap": 3.6}, "one-shot HSE06": {"top": {"ionisation_energy": 7.64, "electron_affinity": 2.73}, "bottom": {"ionisation_energy": 7.49, "electron_affinity": 2.57}, "gap": 4.92}}, "r²SCAN+rVV10_sites": [{"what": "Sc", "depth_under_the_top_layer_A": 10.01, "coordination": 5.8, "bond_A": 2.109, "bader_charge_e": 2.09}, {"what": "Sc", "depth_under_the_top_layer_A": 6.05, "distances_to_those_before_A": [4.3], "coordination": 5.9, "bond_A": 2.113, "bader_charge_e": 2.1}, {"what": "O vacancy", "depth_under_the_top_layer_A": 8.26, "distances_to_those_before_A": [2.25, 2.27]}]}}, "r²SCAN+rVV10_structure_with_the_dopants_in_the_top_layer": {"cell_A": [[6.726, 0.0, 0.0], [3.239, 6.537, 0.0], [0.0, 0.0, 31.7]], "fractional_positions": {"O": "0.8393 0.9888 0.7799; 0.3706 0.5080 0.7792; 0.0983 0.1536 0.7686; 0.8137 0.5364 0.7643; 0.4902 0.1766 0.7335; 0.0419 0.6973 0.7253; 0.4216 0.8119 0.7200; 0.7855 0.2479 0.6976; 0.1451 0.3552 0.6847; 0.7032 0.8836 0.6756; 0.3885 0.5252 0.6619; 0.1130 0.9046 0.6519; 0.7900 0.5514 0.6358; 0.3498 0.0766 0.6301; 0.7136 0.1909 0.6180; 0.0902 0.6002 0.5955; 0.4491 0.7261 0.5851; 0.0060 0.2507 0.5780; 0.6927 0.8958 0.5638; 0.4161 0.2706 0.5502; 0.0939 0.9207 0.5364; 0.6565 0.4429 0.5302; 0.0097 0.5657 0.5178; 0.3969 0.9644 0.4970; 0.7544 0.0920 0.4854; 0.3105 0.6175 0.4785; 0.9972 0.2625 0.4645; 0.7200 0.6364 0.4499; 0.3988 0.2870 0.4371; 0.9609 0.8096 0.4307; 0.3150 0.9335 0.4184; 0.6992 0.3327 0.3972; 0.0617 0.4569 0.3861; 0.6142 0.9855 0.3790; 0.3049 0.6276 0.3657; 0.0253 0.0050 0.3508; 0.7076 0.6545 0.3375; 0.2655 0.1784 0.3307; 0.6209 0.2903 0.3184; 0.0150 0.6949 0.2986; 0.3662 0.8309 0.2877; 0.9182 0.3567 0.2813; 0.6004 0.9977 0.2579; 0.3323 0.3580 0.2470; 0.0242 0.0310 0.2373; 0.5647 0.5406 0.2341; 0.9398 0.6704 0.2201", "Sc": "0.1837 0.8336 0.7612; 0.7039 0.8425 0.7418", "Zr": "0.7266 0.2885 0.7598; 0.1649 0.3905 0.7513; 0.0302 0.6657 0.6582; 0.9897 0.2153 0.6455; 0.3357 0.0323 0.5600; 0.2940 0.5836 0.5463; 0.6396 0.3997 0.4605; 0.5976 0.9491 0.4469; 0.9446 0.7680 0.3611; 0.9014 0.3198 0.3479; 0.2429 0.1347 0.2651; 0.1946 0.6848 0.2473", "Hf": "0.5074 0.2154 0.6679; 0.4651 0.7679 0.6561; 0.8078 0.5865 0.5682; 0.7690 0.1354 0.5545; 0.1149 0.9524 0.4685; 0.0730 0.5026 0.4553; 0.4187 0.3190 0.3698; 0.3823 0.8646 0.3549; 0.7308 0.6841 0.2658; 0.6835 0.2426 0.2567"}}, "notes_on_the_results": {"doubts": ["With the dopants in the second layer, the O vacancy has ended at or partly at the top face, so the values there include its own segregation."]}, "run_times": ["a crystal's r²SCAN+rVV10 relaxation in VASP, with steps from PET-MAD, 3 runs (12 to 40 atoms): 255 to 2,091 s each on 16 vCPUs (AMD EPYC).", "a search of the faces with the learned potential PET-MAD, 2 runs (72 atoms): 281 to 416 s each on 16 vCPUs (AMD EPYC, Intel Xeon).", "a film's r²SCAN+rVV10 relaxation in VASP, with steps from PET-MAD, 13 runs (71 to 72 atoms): 862 to 2,425 s each on 16 vCPUs (AMD EPYC, Intel Xeon).", "a search of the dopants' sites with the learned potential PET-MAD, 12 runs (71 atoms): 223 to 590 s each on 32 vCPUs (AMD EPYC, Intel Xeon).", "a search of the dopants' sites with the learned potential PET-MAD, 5 runs (71 atoms): 25 to 130 s each on 8 vCPUs (AMD EPYC, Intel Xeon).", "a film's single points in VASP, in r²SCAN+rVV10, r²SCAN, PBEsol and the LDA, with Bader's charges by critic2, 4 runs (71 to 72 atoms): 1,475 to 3,050 s each on 16 vCPUs (AMD EPYC, Intel Xeon).", "a film's one-shot HSE06 single point in VASP, after one in r²SCAN+rVV10, 4 runs (71 to 72 atoms): 952 to 1,455 s each on 32 vCPUs (AMD EPYC, Intel Xeon).", "a crystal's single points in VASP, in r²SCAN+rVV10, r²SCAN, PBEsol and the LDA, with Bader's charges by critic2 (12 atoms): 233 s on 8 vCPUs (AMD EPYC).", "a crystal's one-shot HSE06 single point in VASP, after one in r²SCAN+rVV10, 2 runs (12 atoms): 135 to 269 s each on 8 vCPUs (AMD EPYC).", "a crystal's single points in VASP, in r²SCAN+rVV10, r²SCAN, PBEsol and the LDA, with Bader's charges by critic2, 2 runs (12 to 40 atoms): 176 to 1,396 s each on 16 vCPUs (AMD EPYC).", "a crystal's one-shot HSE06 single point in VASP, after one in r²SCAN+rVV10 (40 atoms): 729 s on 16 vCPUs (AMD EPYC)."]}